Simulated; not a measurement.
{"formula": "BaY5Bi6", "space_group": "C2/m", "property": "electric field gradients and quadrupole couplings", "method": {"name": "r²SCAN+rVV10", "program": "dft", "known_error": "In our tests on 74 crystals, 83 quadrupole couplings of various elements lay typically 10% from the measured ones, and within 25% four times in five, though small ones can be far off."}, "notes": ["The gradients are for atoms at rest. Vzz is the tensor's principal value of largest size. A coupling is the size of eQVzz/h, for the isotope's tabulated quadrupole moment Q (Stone, IAEA, INDC(NDS)-0833, 2021, and for Bi arXiv:2503.19488). A site's number counts its element's sites in the structure's order. The gradients are calculated with harder PAW data than usual, which can change the gradients at elements other than Bi by about a tenth.", "Spin–orbit coupling is left out, which can move the gradients at and beside Bi. In our tests it moved some heavy elements' by next to nothing, and Bi's in Bi₂Se₃ by over half."], "caution": "Some of these results are doubtful; see the notes after them.", "values": {"sites": {"Ba": {"Vzz_1e21_V_per_m2": 0.55, "asymmetry": 0.31, "isotope": "137Ba", "quadrupole_coupling_size_MHz": 3.11, "highest_NQR_line_MHz": 1.58}, "Y1": {"Vzz_1e21_V_per_m2": -4.17, "asymmetry": 0.05}, "Y2": {"Vzz_1e21_V_per_m2": 0.18, "asymmetry": 0.03}, "Y3": {"Vzz_1e21_V_per_m2": 2.33, "asymmetry": 0.1}, "Bi1": {"Vzz_1e21_V_per_m2": -9.72, "asymmetry": 0.14, "Vzz_axis": "along its bonds to Ba and Y", "isotope": "209Bi", "quadrupole_coupling_size_MHz": 99.2, "highest_NQR_line_MHz": 16.5}, "Bi2": {"Vzz_1e21_V_per_m2": -9.22, "asymmetry": 0.27, "Vzz_axis": "along its bonds to Ba and Y", "isotope": "209Bi", "quadrupole_coupling_size_MHz": 94.1, "highest_NQR_line_MHz": 15.6}}}, "structure": {"cell": {"a": 7.86, "b": 13.627, "c": 7.871, "beta": 109.64}, "sites": [["Ba", "2a", 0, 0, 0], ["Y", "2d", 0, 0.5, 0.5], ["Y", "4g", 0, 0.3313, 0], ["Y", "4h", 0, 0.1597, 0.5], ["Bi", "4i", 0.2657, 0, 0.7443], ["Bi", "8j", 0.2369, 0.3246, 0.7383]], "relaxed_in": "r²SCAN+rVV10", "starting_structure": "a guess, made by putting other elements into a known structure and scaling its cell"}, "ground_state": {"method": "r²SCAN+rVV10", "program": "dft", "energy_above_hull_meV_per_atom": 57, "magnetic_order": "none"}, "notes_on_the_results": {"notes": ["At Bi1, a coarser mesh of k-points changes the gradient by 6%.", "At Bi2, a coarser mesh of k-points changes the gradient by 7%.", "By Löwdin's projections, Bi1's p orbital along the axis of Vzz holds 1.31 electrons, and the two across it 1.31 each on average; Bi2's p orbital along the axis of Vzz holds 1.30 electrons, and the two across it 1.31 each on average. These counts move charge from anions to cations, so they compare only between sites with like neighbours, and to about 0.03 electron. In our tests an imbalance of under 0.2 electron followed the gradient poorly.", "At Ba, Y1, Y2 and Y3, a coarser mesh of k-points may change the gradient by up to a quarter, or by 0.04 × 10²¹ V/m² where it is small."]}, "run_times": {"this_property": ["r²SCAN+rVV10 single point with electric field gradients, 2 runs (12 atoms, 800 eV cutoff): 58 s (294 k-points) and 70 s (8×8×8 k-mesh) on 16 vCPUs (AMD EPYC).", "r²SCAN+rVV10 single point (12 atoms, 294 k-points): 31 s on 16 vCPUs (AMD EPYC).", "Together these used 42 vCPU-minutes."]}}